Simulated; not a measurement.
{"step": "SiH2SiH2* → 2 SiH2*", "face": "CsCl-type RuSi(110)", "about": "Part of a network of reactions for the thermal atomic layer deposition of RuSi on itself. The slab was cut from the crystal at rev-vdW-DF2's lattice (a = 2.931 Å), and is 6.3 Å thick, with its lowest 50% of atoms held and Ru and Si outermost. In rev-vdW-DF2 it had the lowest surface energy of 8 endings of 5 low-index faces that aren't polar, each in its smallest cell, at chemical potentials midway between those of the film's equilibria with its two neighbouring solids. In rev-vdW-DF2's tests of this slab with Cl, CO and an adatom, a finer k-mesh than the energies' moved an energy of adsorption by up to 0.03 eV (1.5%), a wider cell (where the site was the same) by 0.02 eV (1.1%), and more held layers by 0.04 eV (2.2%), where the percentages are of those energies' mean size. The film is taken to be this form of the crystal, though it may grow in another, or be amorphous.", "method": "Plane-wave PAW DFT in our DFT code. rev-vdW-DF2 made the structures and vibrations, from starts that learned potentials proposed, and r²SCAN+rVV10, optB88-vdW and RPBE are single points on those structures. optB88-vdW is close kin to rev-vdW-DF2, so their agreement shows little, and RPBE has no dispersion, so it binds large fragments too weakly. A star marks what is adsorbed. Each fragment is alone in its cell on a clean face, where a film that grows is crowded and rough. Energies are electronic, with no zero-point energy unless they say so. The slab is Ru32Si32, with its lowest 32 atoms held, in a cell of 0.97 nm² by 22.5 Å, with a dipole correction. Its k-mesh is 2×2 shifted for structures and 3×3 for energies, which are extrapolated from a Gaussian smearing of 0.2 eV. Each energy had a search for lower electronic states. rev-vdW-DF2's also tested for a magnet, and the other methods have spin only where it found one. Wavenumbers are with the slab held still, so by the reduced mass the stretch of a bond to one of its atoms is too low, by up to about half where that atom is much the lighter. Reactants and products are each at their lowest found, and apart, from runs that aren't among those timed here. Atoms count as bonded within 1.22 times the sum of their covalent radii plus 0.1 Å, and hollows of different stacking aren't told apart.", "search": "The learned potential PET-MAD began 18 scans and 40 guesses with the bonds half made, and refined the lowest, which it also tried at 24 other places. Another learned potential climbed from 32 copies of the lowest tops. DFT tried 2 of the lowest paths, and a lower one may exist. Moves between sites and conformers are taken to be faster than the step. One calculator jumped between all these structures, which is the likely cause of any warning on its trajectory's energy.", "known_errors": ["Against 15 barriers of small molecules on Ru, Rh, Ir and NiAl, derived from measurements (three are those of functionals that match molecular beams, one of them RPBE), the mean absolute error was 0.41 eV (46% of the mean size) in rev-vdW-DF2, 0.50 (55%) in r²SCAN+rVV10, 0.35 (39%) in optB88-vdW and 0.16 (18%) in RPBE. On average rev-vdW-DF2 put the 7 from the gas 0.56 eV (77%) too low, the 5 splittings on the surface 0.29 eV (31%) too low and the 3 recombinations 0.28 eV (22%) too high. In rev-vdW-DF2, 29 differences between them of over 0.2 eV (0.87 on average) were 58% off, and 86% had the right sign. So rev-vdW-DF2 missed our pass mark (0.2 eV and 25%, with differences under 50% off and 85% right in sign). RPBE met it. Trends between faces are barely tested. No measured case had a halogen, a precursor or a large ligand, or was on Mo or a silicide.", "A random 162 steps were searched again on PET-MAD alone, about three times as hard and from another seed. In rev-vdW-DF2 its top was over 0.1 eV lower (about 14% of a typical barrier) in 24, and that much higher in 11. Only 10 of the lower ones were converged saddles that lead to the products, and those were at most 0.5 eV lower.", "As a test of the program alone, VASP made r²SCAN+rVV10 single points on the same structures for 1099 steps of smaller fragments without spin. Its barriers differed from our DFT code's by a mean 0.004 eV (0.6% of their mean size), and by at most 0.03."], "outcome": "The top is a saddle that was converged on DFT's forces, with a negative curvature along its mode. DFT relaxations from its two sides gave the structures before and after it. Those could stop at 0.05 eV/Å, so either may be a shelf and no true minimum.", "top_above_the_reactants_eV": {"rev-vdW-DF2": 0.72, "r²SCAN+rVV10": 0.6, "optB88-vdW": 0.89, "RPBE": 0.88, "range": "0.29 eV, 38% of their mean size (0.29 eV without RPBE)"}, "reaction_energy_eV": {"rev-vdW-DF2": 0.29, "r²SCAN+rVV10": 0.34, "optB88-vdW": 0.27, "RPBE": 0.28, "range": "0.07 eV, 24% of their mean size (0.07 eV without RPBE)", "signs": "agree"}, "rates": {"about": "By transition-state theory, at kT/h over the highest in free energy of the top and the two sides, with no tunnelling, diffusion or count of equivalent paths. Where two fragments meet, a constant is per site, and is to be multiplied by both coverages. The adsorbate's atoms vibrate harmonically on a rigid slab, with imaginary modes and those under 50 cm⁻¹ raised to that, which understates the entropy of what is loosely bound.", "°C": [200, 300, 400], "forward": {"rev-vdW-DF2_zero_point_change_to_the_top_eV": -0.08, "rev-vdW-DF2_prefactor_over_the_top_at_300_°C_per_s": "1.9e+12", "log10_rate_constant_per_s": {"rev-vdW-DF2": [5.4, 6.6, 7.5], "r²SCAN+rVV10": [6.7, 7.7, 8.4], "optB88-vdW": [3.7, 5.2, 6.3], "RPBE": [3.8, 5.3, 6.3], "range": [3.0, 2.5, 2.1], "range_without_RPBE": [3.0, 2.5, 2.1]}}, "backward": {"rev-vdW-DF2_zero_point_change_to_the_top_eV": -0.06, "rev-vdW-DF2_prefactor_over_the_top_at_300_°C_per_s": "1.1e+12", "log10_rate_constant_per_s": {"rev-vdW-DF2": [8.1, 8.8, 9.3], "r²SCAN+rVV10": [9.9, 10.3, 10.6], "optB88-vdW": [6.1, 7.2, 7.9], "RPBE": [6.3, 7.4, 8.1], "range": [3.8, 3.1, 2.7], "range_without_RPBE": [3.8, 3.1, 2.7]}}}, "in_rev-vdW-DF2": {"apart": {"SiH2SiH2*": "Si to 2 Ru and 1 Si; Si to 2 Ru", "SiH2*": "Si to 2 Ru and 2 Si"}, "along_the_path": {"before": {"eV_against_the_top_on_the_structures_mesh": -0.63, "parting_Si1–Si4_Å": 2.51, "bonded": "Si to 2 Ru and 1 Si (×2); H to 1 Ru (×2)"}, "top": {"eV_against_the_top_on_the_structures_mesh": 0.0, "parting_Si1–Si4_Å": 3.8, "bonded": "Si to 2 Ru and 2 Si; H to 1 Ru (×2); Si to 2 Ru and 1 Si"}, "after": {"eV_against_the_top_on_the_structures_mesh": -0.04, "parting_Si1–Si4_Å": 4.19, "bonded": "Si to 2 Ru and 1 Si (×2); H to 1 Ru (×2)"}}, "at_the_top": {"bonds_to_the_slab_Å": {"Si1–Ru(s)": [2.29, 2.37], "Si1–Si(s)": [2.61, 2.85], "H3–Ru(s)": [1.7], "Si4–Ru(s)": [2.33, 2.46], "Si4–Si(s)": [2.35], "H5–Ru(s)": [1.75]}, "own_bonds_Å": {"Si1–H2": 1.5, "Si1–H3": 1.81, "Si4–H5": 1.73, "Si4–H6": 1.5}, "bader_charge_e": 0.51, "bader_charges_e": {"Si1": 1.28, "H2": -0.61, "H3": -0.33, "Si4": 1.23, "H5": -0.44, "H6": -0.61}, "work_function_eV": {"clean": 5.14, "with_it": 4.55}, "d_band_centre_of_the_bonded_atoms_when_clean_eV": -1.33, "largest_move_of_a_slab_atom_Å": 0.19, "wavenumbers_cm-1": "89i 184 220 233 324 344 365 376 386 435 530 538 832 1034 1545 1681 2101 2106", "structure_Å": "Si1 0.00 0.00 1.74; H2 0.14 -0.19 3.22; H3 -1.33 -1.22 1.70; Si4 -3.08 2.22 1.70; H5 -4.55 1.31 1.74; H6 -2.75 1.93 3.13; Si(s) -1.88 1.21 -0.04; Si(s) 1.52 -1.21 -0.01; Ru(s) 0.58 1.23 -0.10; Ru(s) -1.11 -1.19 0.01; Ru(s) -4.62 1.32 0.00; Ru(s) -2.92 3.71 -0.09"}}, "run_times": ["a search for a fragment's poses with the learned potential PET-MAD (70 atoms): 146 s on 16 vCPUs (AMD EPYC).", "a search for a step's saddles with the learned potential PET-MAD (70 atoms): 872 s on 16 vCPUs (AMD EPYC).", "rev-vdW-DF2 search for a saddle and its ends in our DFT code, with the learned potential PET-MAD choosing the steps (70 atoms): 775 s on 16 vCPUs (AMD EPYC).", "rev-vdW-DF2 relaxation of a slab in our DFT code (64 atoms): 22 s on 16 vCPUs (AMD EPYC).", "rev-vdW-DF2 single point on a slab in our DFT code, with a search for lower electronic states, 3 runs (64 to 70 atoms): 13 to 212 s each on 16 vCPUs (AMD EPYC).", "r²SCAN+rVV10 single point on a slab in our DFT code, with a search for lower electronic states, 2 runs (64 to 70 atoms): 57 to 116 s each on 16 vCPUs (AMD EPYC).", "optB88-vdW single point on a slab in our DFT code, with a search for lower electronic states, 2 runs (64 to 70 atoms): 25 to 39 s each on 16 vCPUs (AMD EPYC).", "RPBE single point on a slab in our DFT code, with a search for lower electronic states, 2 runs (64 to 70 atoms): 15 to 32 s each on 16 vCPUs (AMD EPYC).", "searches for saddles and their ends with a learned potential, and not DFT (70 atoms): 18 s on one shared H100.", "rev-vdW-DF2 force constants of an adsorbate by finite differences in our DFT code (70 atoms): 386 s on 16 vCPUs (AMD EPYC)."]}